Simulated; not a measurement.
{"formula": "AmMg3P3", "space_group": "P6_3/mmc", "property": "orbital make-up of the electronic states", "method": {"name": "r²SCAN, with Löwdin's projections of the states", "program": "our DFT code", "known_error": "In our tests on 61 crystals, our DFT code and VASP agreed within 0.05 eV on a centre and 1 point on a share nine times in ten, but another choice of orbitals often changes a share by 10 to 60% of itself, and typically moves a centre by 0.1 eV, or by 0.3 for an early metal's d and 0.7 for a metal's p."}, "notes": ["Our DFT code projects the states on free atoms' orbitals, made orthogonal by Löwdin's method, and our own script averages over energy, so counts and shares are approximate.", "A shell's centre is the mean energy of the middle 80% of its filled states, over all its element's atoms, and its marks are the means around their 10% and 90% points. Its count includes its share of the bonds, so a formally empty shell has one too.", "Energies are from the Fermi level, and states are counted down to −12 eV, or −17 for Am 6d and P 3p. A shell may have gaps between its marks, so its centre is a mean and needn't be a level. Weight in a distant band can pull a mark far out, and the centre too.", "In reality the 5f states of Am are much changed by spin–orbit coupling and by correlation, which are left out, so their figures are only a rough guide.", "Densities of states are of both spins, and are converged to about 5%, except beside narrow peaks and in dips. Those at the Fermi level are averaged over about 0.1 eV, so beside a steep edge they take in its tail.", "The rest of the states lies in shells that aren't named, such as most elements' outer s, or in no orbital, as between the atoms. Most metals' empty p shells aren't projected on, so their neighbours' counts and shares take in part of that weight.", "The d shell of Am is wide enough to take in part of the neighbours' states, so its weight in the filled states and at the Fermi level can be too high.", "The remaining notes are on the crystal's structure and ground state.", "Nearly all the compounds of Am from which the hull is built are copies of like elements' compounds, so a missing competing phase is likelier than usual.", "A partly filled 5f shell has several states in r²SCAN, and a calculation can end in one that is up to 0.1 eV per atom above the lowest, with another gap and another ranking of the magnetic orders. In our tests, r²SCAN's volumes for metals with moments on americium ran from 4 to 15% too large. In our tests against measurement, r²SCAN bound trivalent americium too weakly, by about 0.8 eV for each Am atom, and tetravalent by 0.4. So it can make americium divalent where it really isn't.", "The ground state's moments on americium are the spins alone, without the orbital moments that spin–orbit coupling brings. In trivalent americium, the usual kind, the orbital moment cancels the spin, so americium may really have no moment.", "DFT can miss strong correlation in the 5f bands of americium, so the real states at the Fermi level may be quite different.", "r²SCAN can give a metal moments that are too large, or that the real one lacks, and can choose the wrong order."], "caution": "The crystal's structure or ground state is in some doubt; see the notes after the results.", "values": {"filled_shells": {"Am 6d": {"electrons_per_atom": 2.2, "centre_eV": null, "lower_mark_eV": null, "upper_mark_eV": -1.2}, "Am 5f": {"electrons_per_atom": 6.5, "centre_eV": -0.69, "lower_mark_eV": -1.5, "upper_mark_eV": -0.3}, "P 3p": {"electrons_per_atom": 4.5, "centre_eV": -2.09, "lower_mark_eV": -3.6, "upper_mark_eV": -0.9}}, "states_at_the_fermi_level_per_eV_per_atom": 0.43, "mean_states_per_eV_per_atom_in_ranges_from_the_fermi_level": {"−1.5 to 0 eV": 1.0, "−0.3 to 0 eV": 0.36, "0 to 0.3 eV": 0.29, "0 to 1.5 eV": 0.11}, "shares_at_the_fermi_level_percent": {"Am 5f": 60, "P 3p": 32, "Am 6d": 4, "the rest": 4}, "states_at_the_fermi_level_per_eV_per_atom_of_its_element": {"Am 6d": 0.13, "Am 5f": 1.81, "P 3p": 0.32}}, "structure": {"cell": {"a": 4.214, "c": 20.543}, "sites": [["Am", "2a", 0, 0, 0], ["Mg", "2c", "1/3", "2/3", 0.25], ["Mg", "4f", "1/3", "2/3", 0.6289], ["P", "2d", "1/3", "2/3", 0.75], ["P", "4f", "1/3", "2/3", 0.0788]], "relaxed_in": "r²SCAN", "starting_structure": "a guess, made by putting other elements into another crystal's structure, with its cell estimated from like compounds, by learned potentials and a fit to DFT's volumes"}, "ground_state": {"method": "r²SCAN", "program": "our DFT code", "energy_above_hull_meV_per_atom": 35, "magnetic_order": "antiferromagnetic", "kind_of_order_is_decided_in_this_method": false}, "notes_on_the_results": {"notes": ["Part of Am 6d lies far down, among the s bands, which pull its lower mark down to −9.7 eV, and can pull its centre too, which comes out at −3.84 eV, so neither is given as a value.", "Within 1.5 eV of the Fermi level the density of states, per eV and atom and averaged over about 0.1 eV, is highest (1.97) at −0.60 eV. It stays above half of that from −0.93 to −0.43 eV. Unaveraged, it is under 0.002, as in a gap or a very light band, from about +0.78 to +1.03 eV.", "The remaining notes are on the crystal's structure and ground state.", "The magnetic order is undecided, since the lowest states are too close to rank with confidence.", "Spin–orbit coupling takes the ground state's density of states at the Fermi level from 0.43 to 0.29 per eV per atom."]}, "run_times": {"this_property": ["Our DFT code, r²SCAN single point with density of states (14 atoms, 300 k-points, 1,296-point k-mesh for the density of states, spin-polarised): 83 s on 16 vCPUs (Intel Xeon)."]}}